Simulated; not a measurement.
{"material": "amorphous SiO₂/largely crystalline HfO₂ with an oxide layer of 50% Mg and 50% Ti", "family": "dipole layers between amorphous silica and largely crystalline hafnia", "design": {"dopant": "Mg", "codopant": "Ti", "share": 50}, "added_cations_1e14_per_cm2": {"Mg": 3.63, "Ti": 3.63}, "method": "Learned potentials made this structure. NEP89 quenched the two films, and PET-MAD relaxed them, and then, with every mass set to 25 u, melted the middle of the stack at 5000 K, held it at 3200 K for 4.5 ps, cooled it to 1400 K in 9 ps and then to 100 K, and relaxed it. r²SCAN at 500 eV (PAW, Γ point, dipole correction) then relaxed it for up to 12 steps, towards 0.12 eV/Å. Atoms tagged 0 stayed where the potentials put them, and those tagged 2 moved as one body. The undoped stacks' and crystalline oxides' values were calculated beforehand in the DFT code, with the same PAW files. A threshold shift is the vacuum step of a blank, which is the same stack with a layer of HfO₂, less this stack's.", "check_against_measurements": "This method missed its check: for six elements, differences between mean shifts were 0.32 V off, where 0.25 was allowed and predicting no change gives 0.44. That supports a large change's direction, and not its size. The other quantities are unchecked. Measured with Ti alone, in other stacks: about +0.25 V for 1 nm of its oxide (Maeng et al., Applied Physics Letters 96, 082905, 2010).", "limits": "There is no silicon channel, gate metal or fixed charge, and the layer was put at the interface by hand. The potentials have no explicit long-range electrostatics. PET-MAD's energies favour large dipoles more than r²SCAN's do, so it probably exaggerates differences between layers. The slab's free faces can set its gap. The melt's height is fixed by an assumed volume for each oxide, which the added thickness mostly repeats.", "note": "This is one small glass. Its step scatters from glass to glass by 0.6 to 1.2 V, depending on the layer, so only the mean of many is a prediction. A state's shares are as the DFT code divides it among the atoms, and another division would give other shares.", "zero_of_the_shifts": "The blank only adds HfO₂ to HfO₂, which should shift nothing, yet its vacuum step lies 0.26 ± 0.05 V from that of the stack with no layer, for an unknown cause. So the zero of these shifts is unsure by about that much, and those from the blank were mostly more negative than the measured ones. This layer's mean shift is negative from the blank and positive from the stack with no layer, so the calculation doesn't show which way it moves a threshold.", "threshold_shift_of_all_cells_V": {"mean": -0.203, "standard_error": 0.084, "cells": 128, "mean_from_the_stack_with_no_layer": 0.062}, "r2SCAN": {"vacuum_step_hafnia_less_silica_eV": -2.233, "slab_gap_eV": 2.073, "highest_filled_state_shares": {"Si": 0.03, "O": 0.95, "Hf": 0.0, "Ti": 0.0, "Mg": 0.01}, "lowest_empty_state_shares": {"Si": 0.0, "O": 0.19, "Hf": 0.02, "Ti": 0.79, "Mg": 0.0}, "threshold_shift_V": 0.316, "largest_force_left_eV_per_angstrom": 0.1, "dopants": {"Mg": {"effective_coordination_number": 3.97, "oxygen_bond_angstrom": 2.001, "share_of_its_oxygens_on_Si": 0.5, "share_of_its_oxygens_on_Hf": 0.42}, "Ti": {"effective_coordination_number": 4.69, "oxygen_bond_angstrom": 1.9, "share_of_its_oxygens_on_Si": 0.24, "share_of_its_oxygens_on_Hf": 0.71}}, "Si_O_Si_bridges": 42, "oxygens_on_one_Si": 12, "O_O_bonds": 0}, "structure_from_the_learned_potentials": {"cell_angstrom": [10.5, 10.5, 28.0], "elements": "Si Si O O Si O Si O O O O O Si O O O Si O O O O Si O O Si O O O O O Si O O O O O O Si O O Si O O O Si O O O O O O Si O Si O O O Si O Si Si O Si Si Si Si Si O Si O Si O O O O Hf O Hf O O Hf O O Hf Hf Hf O Hf Hf O Hf O O O O O O O O Hf Hf O O O Hf Hf O Hf O O O O O Hf O O Hf Hf O O O Hf O O O O O Hf O O O Hf Hf O O O O Hf Hf Hf O O O O Ti Mg Ti O Mg O O O Ti O O O O Mg O Ti O Mg O O", "tags": "11101100101010010100111100111001100011101110011100100000011110100000011022212222111112112111122221212221221222112112221111211121112221221121212111111111111111111111", "positions_angstrom": [[10.33, 7.93, 10.978], [10.486, 5.027, 10.957], [9.23, 7.773, 9.827], [8.092, 8.083, 7.602], [0.195, 2.701, 8.898], [9.745, 7.92, 12.485], [3.524, 4.917, 7.628], [3.116, 3.634, 6.683], [3.553, 0.218, 10.831], [4.098, 6.416, 5.136], [5.227, 2.29, 9.172], [0.769, 2.7, 5.707], [2.835, 0.387, 12.305], [2.774, 8.664, 6.106], [2.64, 6.227, 7.269], [6.689, 1.146, 12.185], [5.498, 5.743, 5.768], [1.287, 0.884, 12.03], [1.29, 6.825, 5.18], [4.812, 10.078, 5.7], [2.904, 8.276, 10.188], [4.812, 3.648, 10.014], [0.642, 6.521, 10.804], [5.312, 8.981, 9.757], [6.309, 0.128, 5.894], [5.06, 5.32, 7.275], [7.39, 9.395, 11.065], [6.857, 6.855, 10.577], [3.673, 4.492, 9.169], [6.863, 2.955, 7.337], [2.055, 2.389, 6.663], [7.551, 1.27, 9.627], [1.913, 5.308, 16.732], [10.346, 6.828, 7.521], [1.585, 2.335, 8.221], [8.13, 5.674, 8.615], [0.46, 9.38, 10.694], [7.218, 1.925, 13.524], [8.387, 2.898, 13.236], [6.619, 6.899, 5.712], [0.1, 0.428, 11.058], [10.407, 1.398, 9.775], [8.834, 5.071, 11.048], [3.594, 10.123, 8.135], [2.75, 7.057, 5.875], [0.383, 4.072, 9.73], [6.29, 4.378, 10.207], [2.955, 4.152, 14.389], [6.418, 1.572, 5.135], [9.166, 7.465, 5.28], [9.146, 0.534, 11.726], [3.431, 10.082, 6.529], [10.021, 4.987, 5.77], [7.791, 7.989, 5.995], [2.642, 0.963, 6.165], [6.151, 4.342, 5.161], [6.517, 0.387, 7.479], [6.208, 8.304, 10.922], [2.956, 9.484, 13.161], [3.753, 9.511, 9.68], [7.657, 0.488, 11.073], [9.66, 3.036, 7.69], [7.494, 5.449, 10.122], [9.029, 7.041, 8.441], [10.364, 6.546, 5.91], [6.956, 3.012, 5.704], [6.589, 1.735, 8.365], [8.534, 3.008, 5.308], [9.867, 3.431, 6.115], [0.669, 4.423, 12.312], [9.084, 7.409, 13.861], [7.341, 9.453, 5.442], [5.866, 7.456, 22.859], [8.259, 9.204, 20.852], [3.059, 0.455, 22.806], [4.167, 2.344, 14.88], [5.538, 2.205, 21.048], [9.676, 0.451, 21.337], [5.866, 0.456, 22.859], [3.009, 9.206, 20.85], [0.876, 7.202, 16.56], [4.205, 5.808, 17.409], [1.587, 3.914, 18.891], [2.71, 2.198, 18.713], [0.178, 3.825, 17.047], [7.01, 9.204, 22.436], [4.509, 0.432, 15.521], [8.115, 2.074, 18.728], [4.424, 7.455, 21.332], [8.26, 6.036, 13.733], [2.689, 9.099, 18.735], [1.415, 2.042, 17.059], [7.029, 7.497, 18.433], [5.538, 5.704, 21.047], [3.008, 2.206, 20.85], [0.617, 0.452, 22.862], [3.008, 5.708, 20.85], [6.461, 2.374, 17.586], [8.307, 3.956, 22.811], [8.433, 5.844, 18.707], [1.762, 5.702, 22.437], [5.866, 3.956, 22.861], [0.287, 9.204, 21.049], [4.045, 9.117, 17.223], [7.011, 5.704, 22.437], [1.762, 2.203, 22.437], [9.909, 5.804, 17.36], [7.011, 2.204, 22.438], [0.616, 3.953, 22.865], [3.057, 3.955, 22.805], [1.294, 9.257, 17.021], [4.202, 7.535, 19.219], [8.258, 2.206, 20.853], [5.317, 7.531, 17.372], [1.685, 7.298, 18.572], [3.058, 7.455, 22.808], [9.674, 7.453, 21.337], [4.425, 3.956, 21.333], [4.141, 0.474, 19.121], [9.14, 3.912, 19.138], [6.79, 4.988, 17.897], [2.732, 5.574, 18.782], [0.286, 5.703, 21.05], [9.397, 2.09, 17.227], [1.626, 0.397, 19.015], [9.404, 7.61, 19.259], [0.286, 2.203, 21.052], [5.278, 0.559, 17.442], [4.21, 3.918, 19.161], [4.027, 2.286, 17.159], [0.618, 7.453, 22.862], [1.763, 9.202, 22.436], [9.674, 3.952, 21.338], [9.114, 9.688, 16.905], [8.308, 7.455, 22.812], [8.308, 0.454, 22.81], [6.912, 0.298, 18.836], [8.125, 9.187, 18.715], [4.426, 0.456, 21.334], [0.243, 0.463, 17.539], [5.537, 9.206, 21.046], [9.457, 0.412, 19.196], [8.258, 5.707, 20.852], [2.57, 7.32, 15.398], [3.497, 5.647, 15.533], [3.486, 9.204, 15.076], [7.85, 9.75, 15.518], [3.323, 1.609, 13.258], [3.403, 7.868, 12.001], [7.813, 8.424, 14.265], [5.136, 6.98, 15.372], [5.909, 2.595, 14.163], [5.359, 3.954, 17.524], [5.419, 7.963, 12.316], [10.401, 4.033, 15.25], [4.909, 4.233, 15.795], [10.154, 7.527, 15.05], [9.439, 4.346, 13.646], [3.126, 6.018, 12.582], [2.683, 4.383, 12.537], [7.655, 0.776, 14.705], [6.361, 6.982, 13.775], [3.993, 3.587, 11.432], [6.513, 9.374, 16.701]]}, "structure_after_r2SCAN": {"cell_angstrom": [10.5, 10.5, 28.0], "elements": "Si Si O O Si O Si O O O O O Si O O O Si O O O O Si O O Si O O O O O Si O O O O O O Si O O Si O O O Si O O O O O O Si O Si O O O Si O Si Si O Si Si Si Si Si O Si O Si O O O O Hf O Hf O O Hf O O Hf Hf Hf O Hf Hf O Hf O O O O O O O O Hf Hf O O O Hf Hf O Hf O O O O O Hf O O Hf Hf O O O Hf O O O O O Hf O O O Hf Hf O O O O Hf Hf Hf O O O O Ti Mg Ti O Mg O O O Ti O O O O Mg O Ti O Mg O O", "tags": "11101100101010010100111100111001100011101110011100100000011110100000011022212222111112112111122221212221221222112112221111211121112221221121212111111111111111111111", "positions_angstrom": [[10.466, 8.114, 10.802], [10.626, 5.206, 10.791], [9.259, 7.777, 9.813], [8.092, 8.083, 7.602], [0.235, 2.855, 8.88], [9.95, 8.175, 12.333], [3.524, 4.917, 7.628], [3.116, 3.634, 6.683], [3.574, 0.276, 10.738], [4.098, 6.416, 5.136], [5.259, 2.319, 9.218], [0.769, 2.7, 5.707], [2.883, 0.436, 12.217], [2.774, 8.664, 6.106], [2.64, 6.227, 7.269], [6.7, 1.174, 12.109], [5.498, 5.743, 5.768], [1.291, 0.818, 12.062], [1.29, 6.825, 5.18], [4.812, 10.078, 5.7], [2.875, 8.325, 10.261], [4.875, 3.704, 10.021], [0.786, 6.695, 10.708], [5.28, 8.921, 9.63], [6.309, 0.128, 5.894], [5.06, 5.32, 7.275], [7.368, 9.425, 10.937], [6.891, 6.873, 10.565], [3.705, 4.502, 9.175], [6.863, 2.955, 7.337], [2.055, 2.389, 6.663], [7.607, 1.299, 9.582], [1.868, 5.603, 16.371], [10.346, 6.828, 7.521], [1.585, 2.335, 8.221], [8.13, 5.674, 8.615], [0.444, 9.589, 10.357], [7.262, 2.146, 13.298], [8.429, 3.062, 12.843], [6.619, 6.899, 5.712], [0.108, 0.547, 11.022], [10.415, 1.761, 9.982], [8.972, 5.188, 11.022], [3.594, 10.123, 8.135], [2.75, 7.057, 5.875], [0.48, 4.335, 9.499], [6.371, 4.385, 10.241], [2.762, 4.077, 14.263], [6.418, 1.572, 5.135], [9.166, 7.465, 5.28], [9.152, 0.492, 11.694], [3.431, 10.082, 6.529], [10.021, 4.987, 5.77], [7.791, 7.989, 5.995], [2.642, 0.963, 6.165], [6.151, 4.342, 5.161], [6.517, 0.387, 7.479], [6.203, 8.326, 10.803], [3.08, 9.581, 13.098], [3.742, 9.513, 9.658], [7.675, 0.501, 11.01], [9.66, 3.036, 7.69], [7.552, 5.478, 10.132], [9.029, 7.041, 8.441], [10.364, 6.546, 5.91], [6.956, 3.012, 5.704], [6.589, 1.735, 8.365], [8.534, 3.008, 5.308], [9.867, 3.431, 6.115], [0.83, 4.57, 12.116], [9.116, 7.743, 13.636], [7.341, 9.453, 5.442], [5.864, 7.824, 22.536], [8.256, 9.573, 20.529], [3.056, 0.824, 22.484], [4.263, 2.536, 14.609], [5.535, 2.574, 20.725], [9.673, 0.82, 21.014], [5.863, 0.824, 22.537], [3.006, 9.575, 20.527], [0.882, 7.567, 16.326], [4.158, 6.148, 17.043], [1.597, 4.26, 18.587], [2.741, 2.568, 18.372], [0.173, 4.18, 16.665], [7.007, 9.573, 22.114], [4.785, 0.685, 15.249], [8.151, 2.453, 18.412], [4.422, 7.824, 21.01], [8.269, 6.377, 13.522], [2.705, 9.458, 18.417], [1.451, 2.417, 16.73], [7.012, 7.866, 18.335], [5.535, 6.073, 20.724], [3.006, 2.575, 20.527], [0.614, 0.821, 22.54], [3.006, 6.077, 20.528], [6.489, 2.833, 17.333], [8.304, 4.325, 22.488], [8.416, 6.232, 18.383], [1.759, 6.071, 22.115], [5.863, 4.325, 22.538], [0.284, 9.572, 20.727], [4.134, 9.468, 16.993], [7.009, 6.073, 22.115], [1.759, 2.572, 22.115], [9.914, 6.139, 17.076], [7.008, 2.573, 22.115], [0.614, 4.322, 22.543], [3.054, 4.324, 22.483], [1.318, 9.607, 16.792], [4.19, 7.842, 18.925], [8.256, 2.575, 20.53], [5.366, 7.8, 17.167], [1.709, 7.631, 18.29], [3.056, 7.824, 22.486], [9.671, 7.822, 21.015], [4.423, 4.325, 21.01], [4.166, 0.856, 18.828], [9.066, 4.297, 18.826], [6.735, 5.558, 17.39], [2.739, 5.906, 18.46], [0.284, 6.072, 20.728], [9.427, 2.445, 16.915], [1.663, 0.791, 18.708], [9.433, 7.978, 18.914], [0.283, 2.572, 20.73], [5.368, 0.915, 17.201], [4.243, 4.29, 18.814], [4.085, 2.604, 16.808], [0.615, 7.822, 22.54], [1.76, 9.57, 22.114], [9.672, 4.321, 21.016], [9.188, 10.037, 16.608], [8.305, 7.824, 22.489], [8.305, 0.822, 22.487], [6.955, 0.704, 18.554], [8.139, 9.553, 18.387], [4.423, 0.825, 21.012], [0.289, 0.837, 17.237], [5.534, 9.575, 20.724], [9.488, 0.777, 18.884], [8.256, 6.076, 20.53], [2.58, 7.661, 15.234], [3.366, 5.936, 15.112], [3.868, 9.31, 14.883], [7.902, 10.056, 15.272], [3.406, 1.713, 13.056], [3.422, 7.919, 12.058], [7.852, 8.791, 13.946], [5.17, 7.559, 15.135], [5.991, 2.927, 13.888], [5.356, 4.39, 17.121], [5.401, 8.054, 12.188], [10.265, 4.411, 14.902], [4.869, 4.633, 15.381], [10.105, 7.906, 14.88], [9.288, 4.631, 13.296], [3.254, 6.174, 13.07], [2.713, 4.51, 12.528], [7.731, 1.146, 14.585], [6.416, 7.271, 13.649], [4.075, 3.804, 11.472], [6.655, 9.655, 16.562]]}, "run_times": ["melt and quench of 2 cells with the learned potential PET-MAD, 64 runs (164 atoms): 3,174 to 5,339 s each on 4 vCPUs (AMD EPYC, Intel Xeon).", "r²SCAN relaxation, 128 runs (164 atoms): 105 to 850 s each on 16 vCPUs (AMD EPYC, Intel Xeon).", "HSE06 single point, 4 runs (164 atoms): 424 to 1,184 s each on 16 vCPUs (AMD EPYC, Intel Xeon)."]}